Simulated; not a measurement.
{"formula": "CdSiN2", "space_group": "I-42d", "property": "dielectric response", "method": {"name": "r²SCAN perturbation theory, at 0 K", "program": "dft", "known_error": "In our tests against measurements, in r²SCAN, electronic permittivities of main-group and closed-shell compounds were typically 4% too high (65 crystals), and static ones under 20 were 4% off (85, mostly measured at room temperature)."}, "notes": ["The indices and the reflectance, at normal incidence, hold well below the gap and above the vibrations, and the polarisability is by Clausius and Mossotti's relation. A single permittivity is a mean over directions, and the single index and the reflectance follow from the mean electronic permittivity. The principal indices are listed lowest first, and the birefringence is their spread.", "Tensors have x along a and y in the plane of a and b, and a Born tensor is that of the atom at its site's listed position, with a row for each direction of the field.", "The listed frequencies are harmonic, at Γ and transverse, with each degenerate set given once. Stability away from Γ wasn't calculated.", "The static permittivity is for a cell that keeps its shape, so it leaves out any part from a piezoelectric strain.", "The remaining notes are on the crystal's structure and ground state.", "The gap in r²SCAN is typically 20 to 30% too narrow, by our tests."], "caution": "Some of these results are doubtful; see the notes after them.", "values": {"static_permittivity": 11.0, "electronic_permittivity": 5.35, "ionic_permittivity": 5.67, "refractive_index": 2.31, "principal_refractive_indices": [2.27, 2.334, 2.334], "birefringence": 0.063, "reflectance_below_the_gap": 0.157, "electronic_polarisability_Å3_per_formula_unit": 6.65, "static_permittivity_tensor": [[10.6, 0, 0], [0, 10.6, 0], [0, 0, 11.9]], "electronic_permittivity_tensor": [[5.45, 0, 0], [0, 5.45, 0], [0, 0, 5.16]], "born_charges_e": [{"site": "Cd", "mean": 2.23, "tensor": [[2.32, -0.09, 0], [0.09, 2.32, 0], [0, 0, 2.07]]}, {"site": "Si", "mean": 3.25, "tensor": [[3.26, 0.31, 0], [-0.31, 3.26, 0], [0, 0, 3.24]]}, {"site": "N", "mean": -2.74, "tensor": [[-2.58, 0, 0], [0, -2.99, 0.66], [0, 0.59, -2.65]]}], "infrared_active_frequencies_cm-1": [132, 164, 239, 403, 500, 517, 683, 893, 899], "permittivity_that_each_adds": [0.0, 1.17, 1.35, 0.12, 0.35, 0.73, 1.05, 0.53, 0.35], "other_optical_frequencies_cm-1": [126, 519, 561, 587, 661, 921], "highest_polar_longitudinal_frequency_cm-1": 1004}, "structure": {"cell": {"a": 4.801, "c": 8.165}, "sites": [["Cd", "4a", 0, 0, 0], ["Si", "4b", 0, 0, 0.5], ["N", "8d", 0.3429, 0.25, 0.125]], "relaxed_in": "r²SCAN", "starting_structure": "a calculated one from the Alexandria database"}, "ground_state": {"method": "r²SCAN", "program": "dft", "energy_above_hull_meV_per_atom": 23, "magnetic_order": "none"}, "notes_on_the_results": {"notes": ["The k-mesh may be coarse for the vibrations. It wasn't refined further, since a small error in their forces would change the static permittivity by under 4%.", "Of the 5.67 that the ions add to the mean permittivity, 1.35 comes from the vibration at 239 cm⁻¹ (kinetic energy 38% Si, 33% Cd and 29% N), 1.17 from that at 164 cm⁻¹ (37% Si, 33% Cd and 30% N) and 1.05 from that at 683 cm⁻¹ (54% Si and 46% N). The polar vibrations' mean frequency, weighted by what each adds and taken over inverse squares, is 274 cm⁻¹.", "The lowest optical vibration's kinetic energy is 99% Cd, and the highest one's 100% N.", "The remaining notes are on the crystal's structure and ground state.", "Another structure of this formula, one from the Materials Project in space group Pna2_1, lies 6 meV per atom below the crystal."]}, "run_times": {"this_property": ["r²SCAN DFPT Γ-point phonons, permittivity and Born charges with their ground state (8 atoms, 144 k-points, further k-points of its own for the field's response): 13 s on 16 vCPUs (AMD EPYC)."]}}